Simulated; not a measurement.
{"formula": "Ba2TbSbO6", "space_group": "Fm-3m", "property": "electronic permittivity and Born charges", "method": {"name": "HSE06 perturbation theory, with the ions held, on the structure from r²SCAN", "program": "our DFT code", "known_error": "In our tests of HSE06 on 19 crystals without moments, the electronic permittivity was typically 2% from the measured one, and at worst 35% too low, but no tested crystal had 4f in the core."}, "notes": ["The indices and the reflectance, at normal incidence, hold well below the gap and above the vibrations, and the polarisability is by Clausius and Mossotti's relation.", "Tensors have x along a and y in the plane of a and b, and a Born tensor is that of the atom at its site's listed position, with a row for each direction of the field.", "The structure's stability wasn't tested in HSE06.", "The values leave out spin–orbit coupling.", "The remaining notes are on the crystal's structure and ground state.", "Tb is calculated as trivalent, with its 4f electrons held in the core, so their moment and levels are left out. Its PAW file is pslibrary's, regenerated with an added f projector that was set by agreement with VASP.", "Tb's filled 4f level can really lie above the anions' bands, and narrow the gap greatly.", "The gap in r²SCAN is usually too narrow, unless a real 4f level lies inside it.", "The ground state's values with spin–orbit coupling are our DFT code's without it, plus the changes that VASP finds in r²SCAN, since our DFT code can't add it with our PAW files that hold 4f electrons in the core."], "values": {"electronic_permittivity": 3.82, "refractive_index": 1.96, "principal_refractive_indices": [1.955, 1.955, 1.955], "birefringence": 0.0, "reflectance_below_the_gap": 0.105, "electronic_polarisability_Å3_per_formula_unit": 17.5, "electronic_permittivity_tensor": [[3.82, 0, 0], [0, 3.82, 0], [0, 0, 3.82]], "born_charges_e": [{"site": "Ba", "mean": 2.73}, {"site": "Tb", "mean": 4.27}, {"site": "Sb", "mean": 4.96}, {"site": "O", "mean": -2.45, "tensor": [[-3.4, 0, 0], [0, -1.97, 0], [0, 0, -1.97]]}]}, "structure": {"cell": {"a": 8.458}, "sites": [["Ba", "8c", 0.25, 0.25, 0.25], ["Tb", "4a", 0, 0, 0], ["Sb", "4b", 0.5, 0.5, 0.5], ["O", "24e", 0.2646, 0, 0]], "relaxed_in": "r²SCAN", "starting_structure": "a measured one from the Crystallography Open Database"}, "ground_state": {"method": "r²SCAN", "program": "our DFT code", "energy_above_hull_meV_per_atom": 0, "magnetic_order_without_4f_moments": "none"}, "run_times": {"this_property": ["Our DFT code, HSE06 single point (10 atoms, 16 k-points): 15 s on 16 vCPUs (AMD EPYC).", "Our DFT code, HSE06 DFPT permittivity and Born charges with their ground state (10 atoms, 16 k-points, 32-point k-mesh for the field's response in a reduced basis, 384-point k-mesh for the sum of the electric susceptibility, 2×2×2 k-mesh for the exact exchange in that response): 5.2 min on 16 vCPUs (AMD EPYC).", "Together these used 87 vCPU-minutes."]}}